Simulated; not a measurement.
{"formula": "Cu2AgAu8", "space_group": "Cmmm", "property": "relaxed structure and formation energy", "method": {"name": "r²SCAN", "program": "dft", "known_error": "On alloys and other crystals with few anions or none in our tests, it missed measured formation enthalpies by 0.05 eV per atom and volumes by 1.5% on average. Its competing phases and elements may have used any of our builds. Put on one zero, their energies agreed within 0.13 meV per atom in nine of ten, but about one magnetic run in fifty ended in another state."}, "notes": ["A learned potential took the relaxation's first steps, and DFT finished it. No distortion of lower symmetry was looked for, except any that an order of spins or orbitals brings, so the crystal may be unstable against one.", "The values with spin–orbit coupling rest on a further run, with no atom moved. All the others leave it out.", "The hull is built from a list of measured and predicted phases of these elements, in the same method. Most of those were relaxed by a learned potential and then loosely by DFT, which in a few left the potential's cell as it was.", "In our tests the cohesive energies of 22 transition metals missed by 0.4 eV per atom on average, and a compound carries its elements' errors in proportion.", "The states at the Fermi level are averaged over about 0.1 eV.", "A label such as Au1 counts that element's sites, in the structure's order.", "The formation energy is relative to fcc Cu, fcc Ag and fcc Au.", "Our list of phases has no other structure of this formula, so none was compared."], "structure": {"cell": {"a": 8.264, "b": 10.964, "c": 4.149}, "sites": [["Cu", "4i", 0, 0.1115, 0], ["Ag", "2c", 0.5, 0, 0.5], ["Au", "4h", 0.1649, 0, 0.5], ["Au", "4j", 0, 0.2453, 0.5], ["Au", "8p", 0.1763, 0.3648, 0]], "relaxed_in": "r²SCAN", "before_relaxation": {"source": "a calculated one from the Alexandria database", "space_group": "Cmmm", "cell": {"a": 8.33, "b": 11.169, "c": 4.196}, "sites": [["Cu", "4i", 0, 0.1116, 0], ["Ag", "2c", 0.5, 0, 0.5], ["Au", "4h", 0.1651, 0, 0.5], ["Au", "4j", 0, 0.2452, 0.5], ["Au", "8p", 0.1766, 0.3645, 0]]}}, "values": {"formation_energy_eV_per_atom": 0.018, "energy_above_hull_meV_per_atom": 65, "cohesive_energy_eV_per_atom": 3.44, "band_gap_eV": 0.0, "states_at_fermi_level_per_eV_per_atom": 0.24, "unenhanced_sommerfeld_coefficient_mJ_per_K2_per_mol_of_atoms": 0.56, "density_g_per_cm3": 15.99, "volume_Å3_per_atom": 17.09, "magnetic_order": "none", "formation_energy_with_spin_orbit_eV_per_atom": 0.02, "band_gap_with_spin_orbit_eV": 0.0, "states_at_fermi_level_with_spin_orbit_per_eV_per_atom": 0.25, "dimensions_of_bonding": 3, "is_polar": false, "nearest_neighbours_Å": {"Cu–Cu": 2.44, "Cu–Au": 2.54, "Au–Au": 2.73, "Ag–Au": 2.77}, "neighbours": {"Cu": "1 Cu at 2.44 Å and 10 Au (8 at 2.54 to 2.77 and 2 at 3.14 Å)", "Ag": "12 Au (2 at 2.77, 2 at 2.79 and 8 at 2.94 Å) [cuboctahedron]", "Au1": "7 Au (1 at 2.73, 4 at 2.87 and 2 at 3.02 Å), 4 Cu at 2.77 Å and 1 Ag at 2.77 Å", "Au2": "2 Cu at 2.54 Å, 1 Ag at 2.79 Å and 6 Au (4 at 2.85 and 2 at 3.02 Å)", "Au3": "2 Cu at 2.69 and 3.14 Å, 7 Au at 2.80 to 2.96 Å and 2 Ag at 2.94 Å"}, "lowest_mixture_of_other_formulas": [{"formula": "CuAu2", "space_group": "I4/mmm", "share_of_atoms": 0.545, "formation_energy_eV_per_atom": -0.046, "structure_is_from": "Alexandria"}, {"formula": "AgAu3", "space_group": "Pm-3m", "share_of_atoms": 0.291, "formation_energy_eV_per_atom": -0.06, "structure_is_from": "the Materials Project"}, {"formula": "AgAu8", "space_group": "I4/mmm", "share_of_atoms": 0.164, "formation_energy_eV_per_atom": -0.028, "structure_is_from": "Alexandria"}], "energy_above_that_mixture_meV_per_atom": 65}, "notes_on_the_results": {"notes": ["No lower state came from starting with parallel spins."]}, "run_times": {"relaxation_and_ground_state": ["The learned potential PET-MAD, first guess at the structure, which DFT may not use (11 atoms): 13 s on 4 vCPUs (AMD EPYC).", "r²SCAN single point, 5 runs (11 atoms): from 16 s (225 k-points, light settings) to 51 s (432 k-points) on 4 vCPUs (Intel Xeon), summing to 2.4 min.", "r²SCAN relaxation (11 atoms, 224 k-points, 7 steps): 16 s on 16 vCPUs (Intel Xeon).", "r²SCAN single point with band energies (11 atoms, 240 k-points, bands at 185 k-points): 18 s on 16 vCPUs (Intel Xeon).", "r²SCAN single point with density of states (11 atoms, 147 k-points, 1,176-point k-mesh for the density of states): 19 s on 16 vCPUs (Intel Xeon).", "r²SCAN+SOC single point with density of states (11 atoms, 147 k-points, 1,176-point k-mesh for the density of states): 79 s on 16 vCPUs (Intel Xeon).", "Together these used 46 vCPU-minutes."]}}